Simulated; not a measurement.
{"formula": "CoWTeO6", "space_group": "P2_12_12", "property": "magnetic ordering temperature, exchange couplings and magnons", "method": {"name": "r²SCAN+U+rVV10 (U = 2.3 eV on Co and 3 eV on W) fit to collinear orders' energies, with a classical Monte Carlo", "program": "The DFT code and UppASD 6.0.2", "known_error": "On oxides and fluorides with a U it was mostly too low, and came within a quarter of the measured ordering temperature for 7 of 9 in our first test but only 1 of 11 in a second, where it gave 0.1 to 2 times the measured one, and it was far too high for a ferromagnetic iodide."}, "notes": ["These values belong to the calculated collinear order, which may well not be the real one, and another order would have others.", "The couplings are from the energies of collinear orders, with the relaxed crystal held. 16 runs were made, in cells of up to 36 atoms. The k-meshes have 24 to 48 points.", "The Curie–Weiss temperature is much rougher than an ordering temperature, and can have the wrong sign where couplings compete.", "A coupling's neighbours are the number of such pairs that an atom of its first site has, on average.", "With the same couplings, quantum spins S would have mean-field and Curie–Weiss temperatures (S + 1)/S times as large as these classical ones.", "With a U the couplings and magnons may still be too strong. Classical spins order too low, which can hide that in the temperature.", "The values leave out spin–orbit coupling.", "The remaining notes are on the crystal's structure and ground state.", "In our tests on oxides, the gap in r²SCAN with a U missed measured ones by 0.5 eV on average, and was about as often too wide as too narrow.", "r²SCAN+U+rVV10 can choose the wrong magnetic order, or give one to a crystal that really has none."], "caution": "Some of these results are doubtful; see the notes after them.", "values": {"neel_temperature_K": 18, "mean_field_temperature_K": 46, "curie_weiss_temperature_K": -50, "model_keeps_the_order": true, "magnon_bandwidth_meV": 7.9, "fastest_magnon_speed_km_per_s": 3.1, "mean_spins_with_what_they_induce_μB": {"Co": 3.0}, "chief_couplings": [{"pair": "Co–Co", "distance_Å": 3.66, "neighbours": 4, "spins": "opposed", "J_meV": -3.1}, {"pair": "Co–Co", "distance_Å": 5.07, "neighbours": 2, "spins": "parallel", "J_meV": -0.11}, {"pair": "Co–Co", "distance_Å": 5.21, "neighbours": 2, "spins": "parallel", "J_meV": -0.15}, {"pair": "Co–Co", "distance_Å": 7.27, "neighbours": 2, "spins": "parallel", "J_meV": -0.04}, {"pair": "Co–Co", "distance_Å": 8.72, "neighbours": 2, "spins": "parallel", "J_meV": 0.0}]}, "structure": {"cell": {"a": 5.071, "b": 5.213, "c": 8.72}, "sites": [["Co", "2a", 0, 0, 0.0214], ["W", "2b", 0, 0.5, 0.6922], ["Te", "2b", 0, 0.5, 0.2528], ["O", "4c", 0.1613, 0.2894, 0.571], ["O", "4c", 0.2192, 0.6838, 0.1114], ["O", "4c", 0.2464, 0.1883, 0.2025]], "relaxed_in": "r²SCAN+U+rVV10 (U = 2.3 eV on Co and 3 eV on W)", "starting_structure": "a calculated one from the Open Quantum Materials Database"}, "ground_state": {"method": "r²SCAN+U+rVV10", "program": "dft", "energy_above_hull_meV_per_atom": 57, "magnetic_order": "antiferromagnetic"}, "notes_on_the_results": {"notes": ["They are fitted to E = −Σ J e·e over pairs of unit vectors, so a positive J favours parallel spins. There are 5 couplings, out to 8.7 Å, which take in those of longer bonds. The fit has no separate term for one bond within that reach, at 7.27 Å, so its coupling is either missing or taken in by others. The fit misses the energies by 0.00 meV per spin, where those energies span 12 meV per spin.", "All of one atom's couplings add up to: Co +11.8 meV. In such a sum each counts as positive where it favours this order. In the model, parallel spins lie 12 meV per spin above this order, with the structure held.", "This order isn't quite stable in the model, but cooling it in UppASD finds nothing that is lower by a thousandth of its energy.", "In one direction its order has next to no stiffness, since its layers or chains are hardly coupled or since couplings cancel, and a lone layer or chain of such spins never quite orders. So the Monte Carlo's figure is only an estimate: the temperature at which the order spreads across the finite sample that was simulated, or across one of its layers. Whether and where the real crystal orders would depend on its anisotropy and on quantum fluctuations, which are left out.", "The magnons are from linear spin-wave theory without anisotropy. The long waves' speed in the slowest direction couldn't be settled."]}, "run_times": {"this_property": ["r²SCAN+U+rVV10 single point, 15 runs (spin-polarised): from 9 s (18 atoms, 48 k-points) to 30 s (36 atoms, 32 k-points) on 16 vCPUs (AMD EPYC), summing to 5.7 min.", "r²SCAN+U+rVV10 single point (18 atoms, 48 k-points, spin-polarised): 27 s on 4 vCPUs (AMD EPYC).", "UppASD, classical Heisenberg Monte Carlo temperature scan with the model's ground state and spin waves (2 spins and 12 couplings per cell, supercells of some thousands of spins): 48 s on 16 vCPUs (AMD EPYC).", "Together these used 1.8 vCPU-hours."]}}